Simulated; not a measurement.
{"material": "amorphous SiO₂/largely crystalline HfO₂ with an oxide layer of 50% B and 50% Dy", "family": "dipole layers between amorphous silica and largely crystalline hafnia", "design": {"dopant": "B", "codopant": "Dy", "share": 50}, "added_cations_1e14_per_cm2": {"B": 3.63, "Dy": 3.63}, "method": "Learned potentials made this structure. NEP89 quenched the two films, and PET-MAD relaxed them, and then, with every mass set to 25 u, melted the middle of the stack at 5000 K, held it at 3200 K for 4.5 ps, cooled it to 1400 K in 9 ps and then to 100 K, and relaxed it. r²SCAN in our DFT code at 500 eV (PAW, Γ point, dipole correction) then relaxed it for up to 12 steps, towards 0.12 eV/Å. Atoms tagged 0 stayed where the potentials put them, and those tagged 2 moved as one body. The undoped stacks' and crystalline oxides' values were calculated beforehand in our DFT code, with the same PAW files. A threshold shift is the vacuum step of a blank, which is the same stack with a layer of HfO₂, less this stack's. The learned potential is poor for open 4f shells, so it melted Y in place of Dy, and only the DFT relaxation tells the two apart. There Dy is trivalent, with its 4f electrons held in the core, so their levels are left out of the gap.", "check_against_measurements": "This method missed its check: for six elements, differences between mean shifts were 0.32 V off, where 0.25 was allowed and predicting no change gives 0.44. That supports a large change's direction, and not its size. The other quantities are unchecked. No measured shift was compared for B. Measured with Dy alone, in other stacks: about −0.25 V from a 1 nm cap, of which an unknown share reached the interface (Van Elshocht et al., Journal of Vacuum Science and Technology B 27, 209, 2009).", "limits": "There is no silicon channel, gate metal or fixed charge, and the layer was put at the interface by hand. The potentials have no explicit long-range electrostatics. PET-MAD's energies favour large dipoles more than r²SCAN's do, so it probably exaggerates differences between layers. The slab's free faces can set its gap. The melt's height is fixed by an assumed volume for each oxide, which the added thickness mostly repeats.", "note": "This is one small glass. Its step scatters from glass to glass by 0.6 to 1.2 V, depending on the layer, so only the mean of many is a prediction. A state's shares are as our DFT code divides it among the atoms, and another division would give other shares.", "caution": "Some of these results are doubtful; see the notes after them.", "zero_of_the_shifts": "The blank only adds HfO₂ to HfO₂, which should shift nothing, yet its vacuum step lies 0.26 ± 0.05 V from that of the stack with no layer, for an unknown cause. So the zero of these shifts is unsure by about that much, and those from the blank were mostly more negative than the measured ones.", "threshold_shift_of_all_cells_V": {"mean": -0.361, "standard_error": 0.077, "cells": 128, "mean_from_the_stack_with_no_layer": -0.097}, "r2SCAN": {"vacuum_step_hafnia_less_silica_eV": -0.724, "slab_gap_eV": 4.373, "highest_filled_state_shares": {"O": 0.94, "Si": 0.0, "Hf": 0.06, "B": 0.0, "Dy": 0.0}, "lowest_empty_state_shares": {"O": 0.46, "Si": 0.01, "Hf": 0.42, "B": 0.01, "Dy": 0.11}, "threshold_shift_V": -0.615, "largest_force_left_eV_per_angstrom": 0.064, "dopants": {"B": {"effective_coordination_number": 2.98, "oxygen_bond_angstrom": 1.373, "share_of_its_oxygens_on_Si": 0.25, "share_of_its_oxygens_on_Hf": 0.5}, "Dy": {"effective_coordination_number": 4.76, "oxygen_bond_angstrom": 2.232, "share_of_its_oxygens_on_Si": 0.17, "share_of_its_oxygens_on_Hf": 0.67}}, "Si_O_Si_bridges": 46, "oxygens_on_one_Si": 4, "O_O_bonds": 0}, "structure_from_the_learned_potentials": {"cell_angstrom": [10.5, 10.5, 29.0], "elements": "O Si O O O O Si O O O Si O O O Si O O Si O Si O Si O O O Si O Si Si O Si Si O O O O Si O O O O O Si O O O O O Si Si Si Si O O O O O O O O Si O O Si Si Si O O Si O Si O Hf O O O Hf Hf Hf O O O Hf Hf O O O Hf Hf O O Hf O O O O Hf O O Hf Hf Hf O O O O O O Hf O Hf O O O O O Hf O Hf Hf O Hf O Hf O O O O O O Hf O Hf O O O O O Hf Hf O O O O B Dy O O Dy B Dy O B O B O Dy O O O O O O O", "tags": "10101111011001011011101010001011110111000010000100101010010000010110110022222221112212211212111112211222112221112121212121212121221122121211121111111111111111111111", "positions_angstrom": [[7.499, 2.054, 13.275], [9.276, 6.598, 8.775], [1.346, 10.314, 10.304], [2.996, 5.014, 5.058], [7.906, 2.868, 10.79], [9.081, 8.572, 11.796], [10.373, 4.943, 12.502], [10.17, 0.437, 12.306], [1.563, 6.036, 6.789], [8.624, 6.39, 10.233], [0.28, 0.892, 10.868], [9.256, 2.443, 7.343], [2.486, 1.594, 8.782], [7.983, 10.036, 13.658], [8.118, 1.306, 7.232], [9.535, 0.98, 9.853], [4.538, 5.481, 12.156], [5.619, 5.34, 8.329], [3.638, 0.676, 11.115], [2.804, 0.338, 9.798], [9.454, 3.645, 12.81], [3.418, 9.474, 7.312], [4.692, 2.925, 11.701], [8.483, 7.932, 8.257], [5.442, 0.539, 12.971], [4.455, 5.193, 5.761], [5.246, 6.572, 5.399], [1.819, 4.564, 6.126], [7.024, 0.598, 12.784], [4.248, 5.209, 7.419], [4.204, 1.488, 12.391], [1.241, 3.718, 10.153], [7.206, 4.077, 15.726], [0.4, 4.845, 10.969], [0.328, 7.123, 8.722], [6.889, 7.054, 12.118], [9.464, 9.636, 12.949], [2.807, 4.183, 10.316], [0.644, 3.569, 8.63], [4.739, 2.2, 7.475], [10.146, 8.079, 6.347], [4.772, 8.794, 6.736], [8.471, 7.074, 11.686], [6.522, 4.073, 7.81], [7.016, 1.912, 6.198], [3.622, 9.763, 8.915], [6.17, 6.789, 7.857], [7.346, 0.369, 11.203], [5.922, 2.996, 6.719], [5.887, 7.631, 6.484], [7.99, 1.387, 10.108], [8.675, 8.676, 6.831], [3.272, 1.659, 13.666], [8.685, 10.321, 6.88], [1.012, 2.331, 10.983], [0.257, 4.085, 6.022], [2.465, 3.141, 6.647], [9.377, 6.209, 12.693], [2.119, 8.528, 7.165], [7.323, 1.287, 8.646], [10.026, 3.853, 7.476], [3.101, 0.407, 6.579], [5.366, 3.873, 5.459], [6.015, 5.834, 12.743], [0.922, 7.451, 7.228], [7.948, 3.304, 12.368], [6.944, 4.527, 12.618], [9.201, 5.213, 7.876], [4.278, 4.344, 10.989], [5.278, 4.988, 9.861], [3.167, 1.871, 7.327], [7.318, 8.254, 5.993], [9.681, 2.42, 22.412], [8.326, 9.424, 23.873], [3.075, 5.92, 23.883], [8.326, 5.92, 23.874], [9.694, 5.919, 22.406], [7.024, 4.168, 23.512], [9.694, 9.422, 22.404], [9.495, 5.933, 20.28], [3.868, 0.527, 18.166], [6.439, 0.37, 18.94], [1.779, 7.67, 23.513], [7.031, 7.671, 23.504], [1.708, 5.854, 19.919], [8.267, 0.684, 21.922], [5.876, 2.422, 23.941], [0.276, 2.379, 18.45], [8.239, 7.446, 19.789], [3.018, 4.163, 21.932], [1.771, 4.006, 17.933], [1.771, 0.672, 23.52], [9.37, 3.836, 17.982], [4.063, 9.45, 20.264], [6.414, 8.007, 19.18], [2.9, 3.614, 15.81], [5.179, 9.389, 18.417], [0.623, 2.42, 23.942], [5.546, 4.168, 22.128], [5.296, 2.153, 18.51], [2.826, 4.259, 19.76], [4.441, 5.921, 22.41], [0.298, 4.168, 22.129], [5.886, 5.926, 23.932], [10.186, 9.675, 16.329], [9.458, 2.504, 20.265], [3.03, 7.673, 21.928], [5.545, 0.674, 22.128], [4.429, 2.422, 22.419], [1.648, 2.492, 19.968], [2.647, 0.59, 19.863], [4.182, 5.9, 20.275], [5.887, 9.419, 23.934], [5.662, 6.127, 14.317], [5.556, 7.672, 22.116], [1.31, 0.587, 18.296], [7.024, 0.673, 23.511], [6.848, 5.756, 20.354], [4.441, 9.422, 22.412], [0.066, 9.466, 18.497], [3.067, 2.423, 23.901], [2.546, 7.632, 19.829], [8.268, 4.162, 21.924], [8.276, 4.351, 19.759], [0.634, 5.924, 23.936], [1.439, 9.377, 20.154], [3.075, 9.424, 23.884], [4.164, 2.322, 20.19], [0.297, 0.675, 22.129], [3.016, 0.684, 21.933], [5.582, 6.102, 18.798], [5.851, 9.249, 16.562], [1.773, 4.168, 23.519], [8.318, 2.422, 23.892], [3.988, 7.599, 18.297], [0.308, 7.671, 22.119], [4.691, 4.214, 18.27], [8.281, 7.673, 21.919], [8.144, 0.927, 19.83], [8.631, 5.048, 16.506], [9.313, 0.791, 18.267], [0.633, 9.418, 23.935], [7.585, 6.907, 15.588], [8.952, 8.187, 18.016], [0.967, 5.611, 14.814], [3.001, 1.276, 15.747], [7.66, 5.727, 18.17], [7.026, 2.734, 19.414], [7.981, 8.955, 16.227], [6.283, 6.504, 15.521], [5.031, 4.132, 15.852], [2.006, 6.303, 15.322], [1.881, 3.465, 16.675], [1.44, 8.032, 18.012], [0.546, 9.516, 15.3], [1.912, 9.666, 15.43], [2.817, 7.812, 16.393], [5.444, 6.284, 16.584], [10.445, 9.08, 14.095], [1.032, 2.393, 16.442], [9.161, 9.44, 20.214], [1.098, 5.11, 13.517], [10.304, 5.4, 15.499], [5.022, 2.092, 16.513]]}, "structure_after_r2SCAN": {"cell_angstrom": [10.5, 10.5, 29.0], "elements": "O Si O O O O Si O O O Si O O O Si O O Si O Si O Si O O O Si O Si Si O Si Si O O O O Si O O O O O Si O O O O O Si Si Si Si O O O O O O O O Si O O Si Si Si O O Si O Si O Hf O O O Hf Hf Hf O O O Hf Hf O O O Hf Hf O O Hf O O O O Hf O O Hf Hf Hf O O O O O O Hf O Hf O O O O O Hf O Hf Hf O Hf O Hf O O O O O O Hf O Hf O O O O O Hf Hf O O O O B Dy O O Dy B Dy O B O B O Dy O O O O O O O", "tags": "10101111011001011011101010001011110111000010000100101010010000010110110022222221112212211212111112211222112221112121212121212121221122121211121111111111111111111111", "positions_angstrom": [[7.427, 2.118, 13.245], [9.276, 6.598, 8.775], [1.313, 10.334, 10.286], [2.996, 5.014, 5.058], [7.861, 2.928, 10.769], [8.987, 8.623, 11.707], [10.305, 5.01, 12.482], [10.115, 0.463, 12.278], [1.563, 6.036, 6.789], [8.582, 6.381, 10.202], [0.258, 0.92, 10.859], [9.256, 2.443, 7.343], [2.486, 1.594, 8.782], [7.913, 10.089, 13.6], [8.118, 1.306, 7.232], [9.515, 1.04, 9.846], [4.458, 5.509, 12.094], [5.619, 5.34, 8.329], [3.608, 0.672, 11.11], [2.784, 0.335, 9.793], [9.383, 3.716, 12.794], [3.418, 9.474, 7.312], [4.664, 2.934, 11.656], [8.483, 7.932, 8.257], [5.382, 0.574, 12.957], [4.455, 5.193, 5.761], [5.246, 6.572, 5.399], [1.819, 4.564, 6.126], [6.956, 0.664, 12.748], [4.248, 5.209, 7.419], [4.148, 1.521, 12.374], [1.209, 3.74, 10.161], [7.021, 4.411, 15.619], [0.359, 4.872, 10.955], [0.328, 7.123, 8.722], [6.802, 7.108, 12.0], [9.385, 9.656, 12.881], [2.774, 4.199, 10.278], [0.644, 3.569, 8.63], [4.739, 2.2, 7.475], [10.146, 8.079, 6.347], [4.772, 8.794, 6.736], [8.394, 7.117, 11.626], [6.522, 4.073, 7.81], [7.016, 1.912, 6.198], [3.622, 9.763, 8.915], [6.17, 6.789, 7.857], [7.294, 0.431, 11.177], [5.922, 2.996, 6.719], [5.887, 7.631, 6.484], [7.971, 1.444, 10.107], [8.675, 8.676, 6.831], [3.191, 1.738, 13.611], [8.685, 10.321, 6.88], [0.996, 2.353, 10.992], [0.257, 4.085, 6.022], [2.465, 3.141, 6.647], [9.299, 6.275, 12.643], [2.119, 8.528, 7.165], [7.323, 1.287, 8.646], [10.026, 3.853, 7.476], [3.101, 0.407, 6.579], [5.366, 3.873, 5.459], [5.93, 5.905, 12.663], [0.922, 7.451, 7.228], [7.88, 3.376, 12.348], [6.868, 4.6, 12.578], [9.201, 5.213, 7.876], [4.239, 4.348, 10.956], [5.267, 4.978, 9.847], [3.167, 1.871, 7.327], [7.318, 8.254, 5.993], [9.416, 2.718, 22.231], [8.061, 9.721, 23.691], [2.81, 6.217, 23.701], [8.061, 6.217, 23.693], [9.429, 6.216, 22.224], [6.759, 4.465, 23.33], [9.428, 9.719, 22.222], [9.254, 6.232, 20.109], [3.64, 0.825, 17.977], [6.203, 0.666, 18.803], [1.514, 7.967, 23.331], [6.766, 7.968, 23.322], [1.463, 6.155, 19.719], [8.002, 0.981, 21.741], [5.611, 2.72, 23.759], [0.034, 2.67, 18.267], [8.013, 7.749, 19.604], [2.752, 4.46, 21.75], [1.575, 4.284, 17.742], [1.506, 0.969, 23.338], [9.162, 4.152, 17.826], [3.811, 9.754, 20.08], [6.187, 8.313, 19.028], [2.708, 3.81, 15.65], [4.957, 9.689, 18.266], [0.358, 2.718, 23.76], [5.281, 4.465, 21.946], [5.088, 2.45, 18.357], [2.576, 4.559, 19.578], [4.176, 6.218, 22.228], [0.033, 4.465, 21.948], [5.621, 6.223, 23.751], [9.987, 9.999, 16.129], [9.222, 2.794, 20.085], [2.765, 7.97, 21.747], [5.28, 0.972, 21.946], [4.164, 2.719, 22.238], [1.398, 2.789, 19.79], [2.405, 0.89, 19.68], [3.931, 6.194, 20.091], [5.622, 9.716, 23.752], [5.53, 6.305, 14.189], [5.291, 7.969, 21.934], [1.101, 0.891, 18.091], [6.759, 0.97, 23.33], [6.607, 6.043, 20.179], [4.176, 9.719, 22.23], [-0.142, 9.764, 18.298], [2.802, 2.72, 23.719], [2.311, 7.927, 19.642], [8.003, 4.459, 21.742], [8.044, 4.65, 19.59], [0.369, 6.221, 23.755], [1.191, 9.676, 19.961], [2.81, 9.721, 23.702], [3.917, 2.622, 20.007], [0.032, 0.972, 21.947], [2.751, 0.981, 21.752], [5.355, 6.406, 18.636], [5.618, 9.544, 16.407], [1.508, 4.465, 23.337], [8.053, 2.72, 23.71], [3.781, 7.894, 18.142], [0.043, 7.968, 21.938], [4.495, 4.515, 18.075], [8.016, 7.97, 21.737], [7.925, 1.216, 19.651], [8.452, 5.383, 16.371], [9.087, 1.081, 18.083], [0.368, 9.715, 23.754], [7.395, 7.218, 15.439], [8.745, 8.489, 17.824], [0.863, 5.82, 14.748], [2.803, 1.511, 15.705], [7.455, 6.061, 18.016], [6.816, 3.029, 19.216], [7.756, 9.272, 16.062], [6.112, 6.762, 15.383], [4.808, 4.424, 15.743], [1.925, 6.494, 15.236], [1.661, 3.718, 16.492], [1.263, 8.352, 17.795], [0.387, 9.708, 15.17], [1.744, 9.9, 15.3], [2.707, 8.092, 16.211], [5.239, 6.608, 16.428], [10.353, 9.074, 14.017], [0.784, 2.678, 16.258], [8.93, 9.742, 20.027], [1.022, 5.213, 13.495], [10.172, 5.7, 15.399], [4.858, 2.377, 16.37]]}, "notes_on_the_results": {"known_limit": "Where our DFT code holds a lanthanide's 4f shell in the core, it uses pslibrary's PAW files with an added f projector. That projector was set by agreement with VASP, so a repeat in VASP isn't wholly independent. "}, "run_times": ["melt and quench of 2 cells with the learned potential PET-MAD, 64 runs (164 atoms): 2,063 to 5,415 s each on 4 vCPUs (AMD EPYC, Intel Xeon).", "r²SCAN relaxation in our DFT code, 128 runs (164 atoms): 121 to 945 s each on 16 vCPUs (AMD EPYC, Intel Xeon).", "HSE06 single point in our DFT code, 4 runs (164 atoms): 488 to 1,310 s each on 16 vCPUs (AMD EPYC, Intel Xeon)."]}